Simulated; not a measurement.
{"conductor": "NiSi (MnP type)", "space_group": "Pnma", "boundary": "(110) twin boundary", "disorientation_deg": 67, "guest": "C as an interstitial", "series": ["The resistance that guests add to the (110) twin boundary of NiSi (MnP type)", "The resistance that C adds to conductors' grain boundaries"], "method": "Landauer transmission at zero bias between two semi-infinite perfect crystals, from plane-wave PAW DFT in our DFT code, in r²SCAN, PBEsol and LAK (the meta-GGA of Lebeda, Aschebrock and Kümmel), all on one structure. The junction's potential comes from a slab of 139 atoms, with about 15 Å or more of each crystal, k-points that span 38 Å or more, a Gaussian smearing of 0.1 eV and no search for lower electronic states. The program then solved that slab again with Fermi–Dirac occupations at 300 K, on k-points that it chose for an error of 1% in the resistance (360 inequivalent ones in r²SCAN, where the table of runs counts the first run's). Each crystal's potential comes from a bulk run of its own. The plane waves fade out smoothly around 480 eV in r²SCAN, 390 eV in PBEsol and 570 eV in LAK. The conductance per area, G, is averaged over the electrons' energies at 300 K, with the atoms at rest, and is summed over 923 inequivalent k-points in r²SCAN, which the program refined. With G₁ and G₂ the perfect crystals' ballistic conductances, the specific resistance is 1/G − (1/G₁ + 1/G₂)/2, a formula that takes the arriving electrons' directions to be randomised. 1 fΩ m² is 10⁻¹⁵ Ω m². Those sizes and methods are of the cell with 2.94 guests per nm². The clean boundary has the same cutoffs, in its own repeat.", "structure_found_by": "The clean boundary is flat, ordered and at 0 K. 999 trials on interatomic potentials, ranked by the learned potential PET-MAD, proposed its forms, at the crystal's own composition. r²SCAN relaxed the best in a periodic bicrystal, whose boundaries are about 13 Å apart, and this is the lowest that ended soundly, or the simplest that ties with it. It was then set between two perfect crystals at r²SCAN's lattice, which were held at the offset of that bicrystal's grains, and r²SCAN relaxed the 18 Å between them again, in a slab with about 7 Å or more of each. At 1.47 guests per nm², a learned potential proposed the guest's sites, r²SCAN relaxed 6 of them, and the lowest sound one was taken. Each denser cell starts from that site in a smaller repeat, with no new search, so it needn't be the lowest form at its coverage, and whether it would form wasn't calculated. Every cell was relaxed as a bicrystal with guests at one of its two boundaries, whose grains could part and slide, and then between perfect crystals as the clean one was. The guests are an ordered array, and not a random one. The dilute guest had no moment over 0.1 μB, so no cell has spin.", "tests": "On 15 ordered grain boundaries in 11 conductors, 25 Å of each crystal in the slab changed the resistance by at most 0.5%. Relaxing a region about 10 Å thicker around each of those boundaries changed its resistance by at most 2%. As a second code, SIESTA with TBtrans repeated 200 of our smaller ordered boundaries in PBEsol, on the same structures and by the same formula. Of those, 95 had a guest, and 183 were drawn at random. It gave no result on 2 more. Our DFT code's whole resistance differed from SIESTA's by a median 1.3%, and by at most 20%. In seven null tests, in which the guest was the host's own atom in a shaken supercell, the resistance came within 1.5% of the clean boundary's, and our margin for a real change is twice that. Without the refined run, what the guests add in the main method moved by a median 0.2% of the clean boundary's resistance, and by at most 3%, in 51 cells of 19 cases. A null test at copper's coherent twin was then 3.6% off, so without that run the margin is 7% at a boundary that reflects under a tenth.", "lab_check": "We found no usable measurement of what a known amount of an impurity adds to a boundary's resistance. On elemental metals' clean boundaries this method missed its lab check, as in earlier studies, since real polycrystals resisted up to several times as much.", "the_dilute_site": {"about": "In r²SCAN, PBEsol and RPBE, on r²SCAN's structures, scaled to each method's lattice, at a fixed length and at 0 K. A negative energy favours the boundary over the guest's lowest such site in the bulk. In 20 tests, twice the area moved such an energy by about 0.04 eV on average (3 to 6% of the mean size), and by 0.2 eV at most. The lab check above isn't of these energies.", "sort": "an added atom", "distance_from_the_boundary's_plane_A": 2.5, "segregation_energy_eV": {"r²SCAN": -0.75, "PBEsol": -0.73, "RPBE": -0.67}}, "by_coverage": [{"guests_per_nm2": 1.47, "guests'_spacing_along_their_rows_and_between_those_A": [8.3, 8.2], "results": {"r²SCAN": {"specific_resistance_fOhm_m2": 1.63, "conductance_per_fOhm_m2": 0.3052, "perfect_crystal's_ballistic_conductance_per_fOhm_m2": 0.606, "percent_of_channels_reflected": 49.6, "program's_estimate_of_the_k_sum's_error_in_the_conductance_percent": 0.8}, "PBEsol": {"specific_resistance_fOhm_m2": 1.59, "conductance_per_fOhm_m2": 0.3112, "perfect_crystal's_ballistic_conductance_per_fOhm_m2": 0.617, "percent_of_channels_reflected": 49.6, "program's_estimate_of_the_k_sum's_error_in_the_conductance_percent": 0.7}, "LAK": {"specific_resistance_fOhm_m2": 1.64, "conductance_per_fOhm_m2": 0.3019, "perfect_crystal's_ballistic_conductance_per_fOhm_m2": 0.599, "percent_of_channels_reflected": 49.6, "program's_estimate_of_the_k_sum's_error_in_the_conductance_percent": 0.8}}, "clean_boundary's_specific_resistance_fOhm_m2": {"r²SCAN": 1.17, "PBEsol": 1.15, "LAK": 1.18}, "added_resistance_fOhm_m2": {"r²SCAN": 0.46, "PBEsol": 0.45, "LAK": 0.46}, "added_as_percent_of_the_clean": {"r²SCAN": 39, "PBEsol": 39, "LAK": 39}, "agreement": "All 3 methods with a value have it raise the resistance, by 39%.", "in_r²SCAN": {"guest's_neighbours_within_1.25_times_its_shortest_bonds_A": {"Si": [1.84, 1.89, 2.0], "Ni": [1.96, 1.99, 2.08]}, "widening_over_the_clean_boundary_A": 0.1, "grains'_slide_from_the_start_A": 0.06, "largest_change_in_a_distance_under_3.5_A_from_the_start_A": 0.03, "guest's_Bader_charge_e": -2.33}}, {"guests_per_nm2": 2.94, "guests'_spacing_along_their_rows_and_between_those_A": [5.6, 6.1], "results": {"r²SCAN": {"specific_resistance_fOhm_m2": 2.36, "conductance_per_fOhm_m2": 0.2493, "perfect_crystal's_ballistic_conductance_per_fOhm_m2": 0.605, "percent_of_channels_reflected": 58.8, "program's_estimate_of_the_k_sum's_error_in_the_conductance_percent": 0.7}, "PBEsol": {"specific_resistance_fOhm_m2": 2.27, "conductance_per_fOhm_m2": 0.2568, "perfect_crystal's_ballistic_conductance_per_fOhm_m2": 0.616, "percent_of_channels_reflected": 58.3, "program's_estimate_of_the_k_sum's_error_in_the_conductance_percent": 0.7}, "LAK": {"specific_resistance_fOhm_m2": 2.42, "conductance_per_fOhm_m2": 0.2444, "perfect_crystal's_ballistic_conductance_per_fOhm_m2": 0.599, "percent_of_channels_reflected": 59.2, "program's_estimate_of_the_k_sum's_error_in_the_conductance_percent": 0.7}}, "clean_boundary's_specific_resistance_fOhm_m2": {"r²SCAN": 1.17, "PBEsol": 1.15, "LAK": 1.18}, "added_resistance_fOhm_m2": {"r²SCAN": 1.19, "PBEsol": 1.13, "LAK": 1.24}, "added_as_percent_of_the_clean": {"r²SCAN": 102, "PBEsol": 98, "LAK": 104}, "agreement": "All 3 methods with a value have it raise the resistance, by 98% to 104%.", "in_r²SCAN": {"guest's_neighbours_within_1.25_times_its_shortest_bonds_A": {"Si": [1.83, 1.89, 1.99], "Ni": [1.99, 2.03, 2.11]}, "widening_over_the_clean_boundary_A": 0.18, "grains'_slide_from_the_start_A": 0.25, "largest_change_in_a_distance_under_3.5_A_from_the_start_A": 0.25, "guest's_Bader_charge_e": -2.34}}], "the_boundary": {"about": "In r²SCAN, for the clean boundary in the periodic bicrystal. A bond joins unlike atoms within 2.94 Å. An atom is disturbed if its neighbours lie, as a root mean square, over a tenth of the shortest bond from their places in either grain.", "lattice_constants_A": [5.111, 3.345, 5.569], "energy_J_m2": 0.647, "excess_volume_A3_per_A2": -0.05, "repeat's_area_A2": 34.0, "the_boundary's_plane_is": "a glide plane", "disturbed_atoms_per_nm2": 35.3, "net_bonds_missing_per_nm2": 0.0, "shortest_distances_A": {"bicrystal": {"Ni–Ni": 2.6, "Ni–Si": 2.25, "Si–Si": 2.5}, "bulk": {"Ni–Ni": 2.64, "Ni–Si": 2.26, "Si–Si": 2.65}}}, "structure_at_2.94_guests_per_nm2": {"guest's_place_among_the_atoms_between_counted_from_0": 19, "repeat_in_the_plane_A": [[5.5689, 0.0, 0.0], [0.0, 6.1081, 0.0]], "lower_crystal": {"fills_the_heights_below_A": 3.443, "vectors_A": [[5.5689, 0.0, 0.0], [0.0, 6.1081, 0.0], [0.0, -1.8314, 2.7987]], "atoms_A": [["Ni", 7.987, 5.109, 5.563], ["Ni", 5.202, 6.266, 8.319], ["Ni", 5.883, 8.405, 9.718], ["Ni", 8.667, 7.248, 6.963], ["Si", 4.614, 5.841, 6.042], ["Si", 7.399, 5.534, 7.84], ["Si", 9.255, 7.673, 9.239], ["Si", 6.47, 7.979, 7.442]]}, "atoms_between_A": [["Si", 3.695, 5.238, 3.636], ["Ni", 0.315, 5.967, 4.133], ["Ni", 3.104, 2.978, 4.155], ["Si", 0.909, 3.706, 4.625], ["Si", 1.837, 1.273, 5.057], ["Ni", 5.207, 2.006, 5.519], ["Ni", 2.411, 5.128, 5.543], ["Si", 4.614, 5.867, 6.062], ["Si", 3.667, 3.405, 6.416], ["Ni", 0.305, 4.124, 6.892], ["Ni", 3.093, 1.144, 7.0], ["Si", 0.895, 1.864, 7.466], ["Si", 1.783, 5.546, 7.786], ["Ni", 5.2, 0.143, 8.349], ["Ni", 2.447, 3.282, 8.379], ["Si", 4.668, 3.859, 8.787], ["Si", 3.692, 1.613, 9.334], ["Ni", 3.015, 5.487, 9.633], ["Ni", 0.402, 2.215, 9.742], ["C", 4.907, 5.11, 10.104], ["Si", 0.935, 6.074, 10.392], ["Si", 2.122, 3.533, 10.681], ["Ni", 2.584, 1.254, 11.36], ["Ni", 0.11, 3.979, 11.597], ["Si", 4.733, 1.921, 11.712], ["Si", 4.018, 5.52, 11.834], ["Ni", 3.329, 3.473, 12.67], ["Ni", 0.507, 0.417, 12.696], ["Si", 1.153, 2.675, 13.158], ["Si", 2.076, 5.163, 13.569], ["Ni", 2.664, 1.279, 14.065], ["Ni", 5.456, 4.454, 14.082], ["Si", 4.85, 0.61, 14.587], ["Si", 3.913, 3.021, 14.94], ["Ni", 0.559, 2.327, 15.459], ["Ni", 3.34, 5.307, 15.514], ["Si", 1.151, 4.566, 15.962], ["Si", 2.076, 0.92, 16.334], ["Ni", 5.45, 0.173, 16.85], ["Ni", 2.667, 3.158, 16.899], ["Si", 4.846, 2.426, 17.354], ["Si", 3.949, 4.859, 17.764], ["Ni", 0.568, 4.125, 18.232], ["Ni", 3.346, 0.999, 18.271], ["Si", 1.157, 0.272, 18.758], ["Si", 2.081, 2.713, 19.157], ["Ni", 5.452, 1.982, 19.625], ["Ni", 2.672, 4.976, 19.677], ["Si", 4.872, 4.238, 20.158], ["Si", 3.942, 0.577, 20.552], ["Ni", 0.57, 5.955, 21.036], ["Ni", 3.352, 2.831, 21.073], ["Si", 1.154, 2.102, 21.55]], "upper_crystal": {"fills_the_heights_above_A": 21.751, "vectors_A": [[-5.5689, 0.0, 0.0], [0.0, -6.1081, 0.0], [0.0, 1.8314, 2.7987]], "atoms_A": [["Ni", -2.218, 0.998, 18.275], ["Ni", 0.566, -0.159, 21.03], ["Ni", -0.114, -2.298, 22.43], ["Ni", -2.899, -1.141, 19.674], ["Si", 1.154, 0.266, 18.754], ["Si", -1.631, 0.573, 20.551], ["Si", -3.487, -1.566, 21.951], ["Si", -0.702, -1.872, 20.153]]}}, "run_times": ["r²SCAN relaxation between two leads, in our DFT code, 3 runs (92 to 185 atoms): 12 to 21 s each on one H200.", "r²SCAN relaxation of a bicrystal and its third vector, in our DFT code, 2 runs (144 to 145 atoms): 16 to 18 s each on one H200.", "r²SCAN transmission in our DFT code, 3 runs (138 to 277 atoms): 287 to 3,984 s each on one H200.", "PBEsol transmission in our DFT code (277 atoms): 3,067 s on one H100.", "LAK transmission in our DFT code, 3 runs (138 to 277 atoms): 341 to 7,022 s each on one H200.", "PBEsol transmission in our DFT code, 2 runs (138 to 139 atoms): 200 to 307 s each on one H200.", "r²SCAN relaxation of a bicrystal and its third vector, in our DFT code, 2 runs (72 to 73 atoms): 42 to 121 s each on 16 vCPUs (AMD EPYC)."]}